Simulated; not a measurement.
{"formula": "ZnTiO3", "space_group": "R-3", "property": "core-level shift in X-ray photoemission", "of": {"line": "O 1s", "reference": "IrO₂, in space group 136"}, "method": {"name": "r²SCAN without spin–orbit coupling, with a core electron taken out of one atom in a supercell of 80 atoms, and the valence electrons relaxed (ΔSCF). Our own script subtracts the reference crystal's result", "program": "VASP 6.6.1, with our DFT code and pydefect 0.10.1 for a charged supercell's images", "known_error": "In our tests on 16 lines of oxides with a gap, 11 shifts were 0.4 to 1.5 eV above the measured ones, by 1.1 on average, and the others, which were Ti's and those of the narrow-gap Bi₂O₂Se, were up to 0.8 below them."}, "notes": ["The hole leaves the supercell charged. The screening part includes a correction of +0.42 eV for its periodic images, with the electrons' permittivity of 4.6 to 5.7 that our DFT code gives in r²SCAN.", "Counted from the valence band's top, as the known error's measurements of such crystals are too, a shift tells as much of that top as of the atom's charge. Counted from the Fermi level, as most spectra are, the line would lie higher by up to that top's real distance from the conduction band. The top is r²SCAN's, whose error differs between kinds of state, so a small shift between two crystals with unlike tops may be the functional's.", "A positive shift is a higher binding energy than the reference's. The initial-state part is from the level's depth in the ground state, and the screening part is positive where the hole is screened less well than in the reference. Satellites, vibrations and surfaces are left out.", "The level's depth is from the crystal's own cell, and the screening part from two runs of the supercell with the same settings, with the hole and without. There the hole's atom is a species of its own, and the others may have softer PAW files.", "The reference was calculated at its measured structure.", "The remaining notes are on the crystal's structure and ground state.", "In a wide-gap oxide of Ti, V, Nb, Ta, Mo or W, the gap in r²SCAN is typically 0 to 15% below the measured edge of absorption, by our tests."], "caution": "The crystal's structure or ground state is in some doubt; see the notes after the results.", "values": {"binding_energy_from_the_valence_band_top_eV": 527.92, "binding_energy_shift_eV": -2.08, "initial_state_part_eV": -3.29, "screening_part_eV": 1.21, "counted_from": "the valence band's top", "reference_counted_from": "the Fermi level"}, "structure": {"cell": {"a": 5.071, "c": 13.874}, "sites": [["Zn", "6c", 0, 0, 0.1395], ["Ti", "6c", 0, 0, 0.3542], ["O", "18f", 0.0163, 0.3702, 0.9209]], "relaxed_in": "r²SCAN", "starting_structure": "a calculated one from the Materials Project"}, "ground_state": {"method": "r²SCAN", "program": "our DFT code", "energy_above_hull_meV_per_atom": 9, "magnetic_order": "none"}, "notes_on_the_results": {"notes": ["The remaining notes are on the crystal's structure and ground state.", "Only estimates put some other structures of this formula higher, so one may still be lower. They rest partly on a stored DFT result in our DFT code's r²SCAN, and partly on structures that a learned potential relaxed, and DFT didn't."]}, "run_times": {"this_property": ["Our DFT code, r²SCAN DFPT permittivity and Born charges with their ground state (10 atoms, 98 k-points, 98-point k-mesh for the density and further k-points of its own for the field's response): 6 s on 16 vCPUs (AMD EPYC).", "pydefect, image-charge correction: 1 s on 4 vCPUs (AMD EPYC).", "Its runs, timed or not, include those on its reference."]}}